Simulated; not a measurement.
{"formula": "Hf4SnC2Bi", "space_group": "P-6m2", "property": "orbital make-up of the electronic states", "method": {"name": "r²SCAN, with Löwdin's projections of the states", "program": "our DFT code", "known_error": "In our tests on 61 crystals, our DFT code and VASP agreed within 0.05 eV on a centre and 1 point on a share nine times in ten, but another choice of orbitals often changes a share by 10 to 60% of itself, and typically moves a centre by 0.1 eV, or by 0.3 for an early metal's d and 0.7 for a metal's p."}, "notes": ["Our DFT code projects the states on free atoms' orbitals, made orthogonal by Löwdin's method, and our own script averages over energy, so counts and shares are approximate.", "A shell's centre is the mean energy of the middle 80% of its filled states, over all its element's atoms, and its marks are the means around their 10% and 90% points. Its count includes its share of the bonds, so a formally empty shell has one too.", "Energies are from the Fermi level, and states are counted down to −17 eV. A shell may have gaps between its marks, so its centre is a mean and needn't be a level. Weight in a distant band can pull a mark far out, and the centre too.", "Densities of states are of both spins, and are converged to about 5%, except beside narrow peaks and in dips. Those at the Fermi level are averaged over about 0.1 eV, so beside a steep edge they take in its tail.", "The rest of the states lies in shells that aren't named, such as most elements' outer s, or in no orbital, as between the atoms. Most metals' empty p shells aren't projected on, so their neighbours' counts and shares take in part of that weight.", "These states are calculated without spin–orbit coupling, which would split Bi 6p, Hf 5d and Sn 5p."], "structure": {"cell": {"a": 3.385, "c": 14.308}, "sites": [["Hf", "2g", 0, 0, 0.3326], ["Hf", "2h", "1/3", "2/3", 0.1657], ["Sn", "1a", 0, 0, 0], ["C", "2i", "2/3", "1/3", 0.2499], ["Bi", "1d", "1/3", "2/3", 0.5]], "relaxed_in": "r²SCAN", "starting_structure": "a calculated one from the Open Quantum Materials Database"}, "values": {"filled_shells": {"Hf 5d": {"electrons_per_atom": 3.0, "centre_eV": null, "lower_mark_eV": null, "upper_mark_eV": -0.7}, "Sn 5s": {"electrons_per_atom": 1.4, "centre_eV": -7.79, "lower_mark_eV": -10.0, "upper_mark_eV": -3.8}, "Sn 5p": {"electrons_per_atom": 2.8, "centre_eV": -3.23, "lower_mark_eV": null, "upper_mark_eV": -1.3}, "C 2p": {"electrons_per_atom": 3.3, "centre_eV": -4.01, "lower_mark_eV": -5.7, "upper_mark_eV": -3.0}, "Bi 6s": {"electrons_per_atom": 1.7, "centre_eV": -11.92, "lower_mark_eV": -13.8, "upper_mark_eV": -7.3}, "Bi 6p": {"electrons_per_atom": 3.4, "centre_eV": -3.9, "lower_mark_eV": -7.2, "upper_mark_eV": -1.1}}, "states_at_the_fermi_level_per_eV_per_atom": 0.38, "mean_states_per_eV_per_atom_in_ranges_from_the_fermi_level": {"−1.5 to 0 eV": 0.3, "−0.3 to 0 eV": 0.38, "0 to 0.3 eV": 0.42, "0 to 1.5 eV": 0.46}, "shares_at_the_fermi_level_percent": {"Hf 5d": 65, "Bi 6p": 14, "Sn 5p": 9, "C 2p": 4, "Sn 5s": 1, "Bi 6s": 1, "the rest": 5}, "states_at_the_fermi_level_per_eV_per_atom_of_its_element": {"Hf 5d": 0.5, "Sn 5s": 0.036, "Sn 5p": 0.29, "C 2p": 0.066, "Bi 6s": 0.033, "Bi 6p": 0.42}}, "ground_state": {"method": "r²SCAN", "program": "our DFT code", "energy_above_hull_meV_per_atom": 38, "magnetic_order": "none"}, "notes_on_the_results": {"notes": ["Part of Hf 5d lies far down, among the s bands, which pull its lower mark down to −8.9 eV, and can pull its centre too, which comes out at −3.32 eV, so neither is given as a value.", "Part of Sn 5p lies far down, among the s bands, which pull its lower mark down to −7.3 eV, so that isn't given as a value.", "Within 1.5 eV of the Fermi level the density of states, per eV and atom and averaged over about 0.1 eV, is highest (0.59) at the upper end of that range. Within 1.5 eV of the Fermi level it is lowest (0.23) at −1.20 eV."]}, "run_times": {"this_property": ["Our DFT code, r²SCAN single point with density of states (8 atoms, 432 k-points, 2,420-point k-mesh for the density of states): 86 s on 4 vCPUs (AMD EPYC)."]}}